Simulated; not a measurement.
{"formula": "Sr3ZnRu2O9", "space_group": "P-3m1", "property": "relaxed structure and formation energy", "method": {"name": "r²SCAN", "program": "dft", "known_error": "On oxides and halides in our tests, it missed measured formation enthalpies by 0.07 eV per atom and volumes by 1% on average. Its competing phases and elements may have used any of our builds. Put on one zero, their energies agreed within 0.13 meV per atom in nine of ten, but about one magnetic run in fifty ended in another state."}, "notes": ["A learned potential took the relaxation's first steps, and DFT finished it. No distortion of lower symmetry was looked for, except any that an order of spins or orbitals brings, so the crystal may be unstable against one.", "The hull is built from a list of measured and predicted phases of these elements, in the same method. Most of those were relaxed by a learned potential and then loosely by DFT, which in a few left the potential's cell as it was.", "In our tests the cohesive energies of 22 transition metals missed by 0.4 eV per atom on average, and a compound carries its elements' errors in proportion.", "A label such as Sr1 counts that element's sites, in the structure's order.", "The formation energy is relative to fcc Sr (ferromagnetic in r²SCAN, unlike the real metal; the moments lower that metal by about 8 meV per Sr atom), hcp Zn, hcp Ru and O₂ molecules.", "The calculation leaves out spin–orbit coupling, which is strong on Ru, and can change or remove the moments, and with them the order and any gap.", "r²SCAN can choose the wrong magnetic order, or give one to a crystal that really has none."], "caution": "Some of these results are doubtful; see the notes after them.", "values": {"formation_energy_eV_per_atom": -2.131, "energy_above_hull_meV_per_atom": 8, "cohesive_energy_eV_per_atom": 5.13, "band_gap_eV": 1.3, "gap_is_direct": false, "least_direct_gap_eV": 1.36, "density_g_per_cm3": 6.1, "volume_Å3_per_atom": 12.24, "magnetic_order": "antiferromagnetic", "kind_of_order_is_decided_in_this_method": true, "net_moment_μB_per_formula_unit": 0.0, "dimensions_of_bonding": 3, "is_polar": false, "nearest_neighbours_Å": {"Ru–O": 1.89, "Zn–O": 2.04, "Sr–O": 2.77}, "neighbours": {"Sr1": "12 O (6 at 2.78 and 6 at 2.79 Å) [SrO₁₂ cuboctahedron]", "Sr2": "12 O (3 at 2.77, 6 at 2.79 and 3 at 2.82 Å) [SrO₁₂ cuboctahedron]", "Zn": "6 O at 2.04 Å [ZnO₆ octahedron]", "Ru": "6 O (3 at 1.89 and 3 at 1.98 Å) [RuO₆ octahedron]", "O1": "2 Ru at 1.98 Å (180° apart) and 4 Sr (2 at 2.79 and 2 at 2.82 Å)", "O2": "1 Ru at 1.89 Å, 1 Zn at 2.04 Å (Ru–O–Zn 179°) and 4 Sr (1 at 2.77, 1 at 2.78 and 2 at 2.79 Å)"}, "shortest_distances_of_other_pairs_Å": {"Sr–Ru": 3.36, "Sr–Zn": 3.4, "Sr–Sr": 3.9, "Zn–Ru": 3.93, "Ru–Ru": 3.97}, "lowest_mixture_of_other_formulas": [{"formula": "Sr5Ru4O15", "space_group": "P-3c1", "share_of_atoms": 0.533, "formation_energy_eV_per_atom": -2.084, "structure_is_by_analogy": true}, {"formula": "Sr4Ru2O9", "space_group": "P321", "share_of_atoms": 0.333, "formation_energy_eV_per_atom": -2.319, "structure_is_from": "the Materials Project"}, {"formula": "ZnO", "space_group": "P6_3mc", "share_of_atoms": 0.133, "formation_energy_eV_per_atom": -1.636, "structure_is_from": "the Materials Project"}], "energy_above_that_mixture_meV_per_atom": -28}, "structure": {"cell": {"a": 5.571, "c": 6.833}, "sites": [["Sr", "1a", 0, 0, 0], ["Sr", "2d", "1/3", "2/3", 0.3388], ["Zn", "1b", 0, 0, 0.5], ["Ru", "2d", "1/3", "2/3", 0.8302], ["O", "3e", 0.5, 0, 0], ["O", "6i", 0.1714, 0.8286, 0.6737]], "relaxed_in": "r²SCAN", "before_relaxation": {"source": "a calculated one from the Alexandria database", "space_group": "P-3m1", "cell": {"a": 5.629, "c": 6.898}, "sites": [["Sr", "1a", 0, 0, 0], ["Sr", "2d", "1/3", "2/3", 0.3491], ["Zn", "1b", 0, 0, 0.5], ["Ru", "2d", "1/3", "2/3", 0.8383], ["O", "3e", 0.5, 0, 0], ["O", "6i", 0.1718, 0.8282, 0.6743]]}}, "notes_on_the_results": {"notes": ["Through its 12 O, Sr1 shares faces with 6 Sr, 2 Zn and 6 Ru, and corners with 12 Sr. Through its 12 O, Sr2 shares faces with 6 Sr, 3 Zn and 5 Ru, and corners with 12 Sr. Through its 6 O, Zn shares faces with 8 Sr, and corners with 6 Ru. Through its 6 O, Ru shares faces with 8 Sr, and corners with 3 Zn and 3 Ru (Ru–O–Ru 180°).", "The crystal lies 8 meV per atom above another structure of this formula, one built by analogy with a form of Sr₃CaRu₂O₉, in space group P2_1/c. That structure has a formation energy of −2.139 eV per atom and 12.2 Å³ per atom, and is listed with 60 atoms in its primitive cell. On its own mesh of k-points, that structure's gap is 1.3 eV in r²SCAN (a full calculation may find another magnetic order, and a gap that differs by about 1 eV).", "The band gap is indirect, from L to M. The least direct gap lies at M.", "Without a U, the gap in r²SCAN of a compound with moments on an open d shell can be several times too narrow."]}, "run_times": {"relaxation_and_ground_state": ["The learned potential PET-MAD, first guess at the structure, which DFT may not use (15 atoms): 10 s on 4 vCPUs (AMD EPYC).", "r²SCAN single point, 5 runs (15 atoms): from 6 s (100 k-points, light settings) to 16 s (100 k-points, spin-polarised, light settings) on 4 vCPUs (Intel Xeon), summing to 65 s.", "r²SCAN single point, 8 runs (spin-polarised): from 7 s (30 atoms, 50 k-points, light settings) to 19 s (30 atoms, 72 k-points, light settings) on 16 vCPUs, summing to 1.7 min.", "r²SCAN relaxation, 3 runs (spin-polarised): from 11 s (15 atoms, 135 k-points, 6 steps) to 14 s (30 atoms, 36 k-points, 5 steps) on 16 vCPUs (AMD EPYC), summing to 38 s.", "r²SCAN single point with band energies, 2 runs (15 atoms, 288 k-points, spin-polarised): 12 s (bands at 13 k-points) and 15 s (bands at 38 k-points) on 16 vCPUs (AMD EPYC).", "Together these used 49 vCPU-minutes."]}}